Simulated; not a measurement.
{"formula": "Y3AlSe6", "space_group": "Cmc2_1", "property": "band gap", "method": {"name": "HSE06, without phonons or spin–orbit coupling, but for the values that name the coupling", "program": "dft", "known_error": "In our tests on 150 semiconductors to which it gave 1 to 4 eV, HSE06 missed the measured gap by 0.3 eV on average, and was up to about 1 eV too narrow in ionic ones."}, "notes": ["In our tests on 16 gaps under 4 eV, HSE06 with the coupling was 0.2 eV narrower than measured on average, and it can be 1 eV narrower in an ionic crystal.", "Coordinates of k are in the reciprocal axes of the conventional cell."], "structure": {"cell": {"a": 11.152, "b": 13.795, "c": 6.698}, "sites": [["Y", "4a", 0, 0.0969, 0], ["Y", "8b", 0.183, 0.4014, 0.0986], ["Al", "4a", 0, 0.2973, 0.6368], ["Se", "4a", 0, 0.2813, 0.2836], ["Se", "4a", 0, 0.4585, 0.7785], ["Se", "8b", 0.1633, 0.0344, 0.2978], ["Se", "8b", 0.1668, 0.2321, 0.813]], "relaxed_in": "r²SCAN+rVV10", "starting_structure": "a calculated one from the Alexandria database"}, "values": {"band_gap_eV": 2.62, "gap_type": "direct", "valence_top_at": "zone-boundary point k = (0, 1, 0)", "conduction_bottom_at": "zone-boundary point k = (0, 1, 0)", "least_direct_gap_eV": 2.62, "band_gap_with_spin_orbit_eV": 2.57}, "ground_state": {"method": "r²SCAN+rVV10", "program": "dft", "energy_above_hull_meV_per_atom": 2, "band_gap_eV": 2.13, "magnetic_order": "none"}, "notes_on_the_results": {"notes": ["The gap with spin–orbit coupling is HSE06's, less the 0.05 eV that the coupling takes from the gap in r²SCAN on this structure."]}, "run_times": {"this_property": ["HSE06 single point with band energies (20 atoms, 16 k-points, bands at 3 k-points): 93 s on 16 vCPUs (AMD EPYC).", "r²SCAN single point (20 atoms, 16 k-points): 18 s on 4 vCPUs (AMD EPYC).", "r²SCAN single point (20 atoms, 90 k-points): 23 s on 16 vCPUs (AMD EPYC).", "r²SCAN single point with band energies, 2 runs (20 atoms, 16 k-points): 20 s (bands at 28 k-points) and 25 s (bands at 47 k-points) on 16 vCPUs (AMD EPYC).", "r²SCAN+SOC single point with band energies (20 atoms, 16 k-points, with a search for the band edges over many further k-points): 2.4 min on 16 vCPUs (AMD EPYC).", "Together these used 82 vCPU-minutes.", "Of these, the runs added for a study of the band edges with spin–orbit coupling (methods run: r²SCAN, r²SCAN+SOC) used 57 vCPU-minutes.", "A calculation may also rest on runs that weren't added for it."]}}